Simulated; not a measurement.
{"formula": "FrCoAmS3", "space_group": "Cmcm", "property": "magnetic ground state among collinear orders", "method": {"name": "r²SCAN+rVV10", "program": "dft", "known_error": "On compounds of Ce, Yb and the actinides in our tests, it told rightly whether a magnet has a net moment or is an antiferromagnet in 29 of 41, and gave moments to 30 of 43 that have no magnetic order."}, "notes": ["The moments are spins alone, and a site's is that within a sphere whose radius is about 0.4 of its atom's shortest bond.", "A label such as S1 counts that element's sites, in the structure's order.", "The values with spin–orbit coupling rest on a further run, with no atom moved and the spins started along c. All the others leave it out.", "Nearly all the compounds of Am and Fr from which the hull is built are copies of like elements' compounds, so a missing competing phase is likelier than usual.", "A partly filled 5f shell has several states in r²SCAN, and a calculation can end in one that is up to 0.1 eV per atom above the lowest, with another gap and another ranking of the magnetic orders. In our tests, r²SCAN's volumes for metals with moments on americium ran from 4 to 15% too large. In our tests against measurement, r²SCAN bound trivalent americium too weakly, by about 0.8 eV for each Am atom, and tetravalent by 0.4. So it can make americium divalent where it really isn't.", "The moments on americium are the spins alone, without the orbital moment. In trivalent americium, the usual kind, the orbital moment cancels the spin, so americium may really have no moment.", "The fillings of the 5f orbitals in these states weren't compared, so some of the difference between them may not be a coupling of the spins.", "Plain r²SCAN's moments in the antiferromagnetic metals that we tested were about right where the measured ones are large, but 1 to 2 μB too high where those are about 2 μB or less. Plain r²SCAN also gives moments, small or large, to many metals that have no magnetic order.", "DFT can miss strong correlation in the 5f bands of americium, so the real states at the Fermi level may be quite different.", "Without a U, r²SCAN+rVV10 can turn an insulating sulfide or selenide with moments into a metal, as r²SCAN did GaV₄S₈ in our tests, though most such metals had no gap in HSE06 either."], "caution": "Some of these results are doubtful; see the notes after them.", "values": {"magnetic_order": "antiferromagnetic", "kind_of_order_is_decided_in_this_method": false, "net_moment_μB_per_formula_unit": 0.0, "site_moments_μB": {"Co": [2.28, -2.28], "Am": [5.75, -5.75], "S1": [0.16, -0.16], "S2": [0.16, -0.16]}, "with_spin_orbit": {"sizes_of_spin_moments_μB": {"Co": 2.26, "Am": 5.52, "S": 0.15}}, "without_it_on_the_same_k_points": {"sizes_of_spin_moments_μB": {"Co": 2.28, "Am": 5.75, "S": 0.16}}, "list_of_orders": [{"order": "the ground state's order (spins opposed in all of the Am–Co pairs at 3.42 Å, none of the Co–Co pairs at 4.05 Å, none of the Am–Am pairs at 5.39 Å and none of the Am–Co pairs at 7.61 Å)", "energy_meV_per_magnetic_atom": -102}, {"order": "Am opposed to Co (spins opposed in all of the Am–Co pairs at 3.42 Å, none of the Co–Co pairs at 4.05 Å, none of the Am–Am pairs at 5.39 Å and all of the Am–Co pairs at 7.61 Å)", "energy_meV_per_magnetic_atom": -102}, {"order": "spins opposed in half of the Am–Co pairs at 3.42 Å, none of the Co–Co pairs at 4.05 Å, none of the Am–Am pairs at 5.39 Å and half of the Am–Co pairs at 7.61 Å", "energy_meV_per_magnetic_atom": -54}, {"order": "spins opposed in half of the Am–Co pairs at 3.42 Å, none of the Co–Co pairs at 4.05 Å, all of the Am–Am pairs at 5.39 Å and half of the Am–Co pairs at 7.61 Å", "energy_meV_per_magnetic_atom": -48}, {"order": "parallel spins", "energy_meV_per_magnetic_atom": 0}]}, "structure": {"cell": {"a": 4.004, "b": 15.474, "c": 10.582}, "sites": [["Fr", "4c", 0, 0.2641, 0.25], ["Co", "4c", 0, 0.5363, 0.25], ["Am", "4a", 0, 0, 0], ["S", "4c", 0, 0.9528, 0.25], ["S", "8f", 0, 0.3877, 0.5666]], "relaxed_in": "r²SCAN+rVV10", "starting_structure": "a guess, made by putting other elements into another crystal's structure, with its cell estimated from like compounds, by learned potentials and a fit to DFT's volumes"}, "ground_state": {"method": "r²SCAN+rVV10", "program": "dft", "energy_above_hull_meV_per_atom": 0}, "notes_on_the_results": {"notes": ["By their coarse meshes of k-points, the list's energies can be several meV off.", "The magnetic order is undecided, since the lowest states are too close to rank with confidence. One of them has a net moment of 3.0 μB per formula unit, and the values are for another. Spins are opposed in all of the Am–Co pairs at 3.36 Å and in none of the Am–Am pairs at 4.00 Å. The spins form alternating (012) layers, 2.5 Å apart. The pairs that S bridges at over 140° are Am–S–Am at 5.29 Å (149°), all parallel.", "This is the lowest state found from 12 collinear starts. The list's distances and energies, per Co or Am atom, are from rougher runs with fewer k-points, on the structure relaxed from parallel spins. With the two compared states relaxed and with the full k-points, this state lies 113 meV per Co or Am atom below parallel spins. The list leaves out further states, from −47 up.", "Spin–orbit coupling takes the ground state's density of states at the Fermi level from 0.40 to 0.49 per eV per atom."]}}